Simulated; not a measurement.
{"formula": "Ca2GaSbSe5", "space_group": "Cmc2_1", "property": "lattice thermal conductivity", "of": {"temperature_K": 300}, "method": {"name": "the phonons' Boltzmann equation with three-phonon, four-phonon and isotope scattering, and wave-like tunnelling between branches, on forces from r²SCAN+rVV10", "program": "The DFT code, phono3py 4.13 and FourPhonon 1.3, with our own scripts for the force constants", "known_error": "In our test of r²SCAN near 300 K on 7 crystals with such strongly damped phonons, it was typically a factor of 1.4 from the measured value, and mostly too low."}, "notes": ["The crystal is taken as perfectly ordered, and any mixing of its elements on one kind of site, as in a solid solution, would usually lower the conductivity, and greatly if their masses differ widely.", "The conductivity is a mean over directions, for the perfect lattice as it is at 0 K, whether or not that survives to this temperature.", "The force constants were fitted to the forces in 78 randomly displaced supercells, with Born charges found by perturbation theory with r²SCAN.", "The strongest bonds set the cubic forces' share, which says little of a loosely held atom.", "The carriers' medians are weighted by the heat that each mode carries, and that of the free path needn't be the product of the other two. These medians follow whichever modes still carry the heat, so more scattering can raise them.", "The carriers' speed along a direction is only its part that way, and the figures that name no direction are of the mean.", "Branches are counted from the lowest at each wavevector.", "The phonons' mesh has 390 wavevectors, and a listed mode's share of the heat is that of all its equivalent wavevectors together. The modes nearest Γ also stand for the longer waves that the mesh misses, so their shares, and those of the lowest frequencies, depend on the mesh.", "Tunnelling between branches is in the conductivity, and is left out of the shares of the heat and of the medians.", "An element's sites are numbered in the order in which the structure lists them.", "Wavevectors q are in the reciprocal axes of the conventional cell.", "The values leave out spin–orbit coupling.", "The remaining notes are on the crystal's structure and ground state.", "Without spin–orbit coupling, a narrow gap in r²SCAN+rVV10 of a compound of Sb, Te, Hg or Tl can be too wide as well as too narrow."], "caution": "Some of these results are doubtful; see the notes after them.", "structure": {"cell": {"a": 3.979, "b": 17.992, "c": 12.521}, "sites": [["Ca", "4a", 0, 0.1117, 0], ["Ca", "4a", 0, 0.124, 0.3552], ["Ga", "4a", 0, 0.4458, 0.2534], ["Sb", "4a", 0, 0.2074, 0.6519], ["Se", "4a", 0, 0.0332, 0.6443], ["Se", "4a", 0, 0.2839, 0.9967], ["Se", "4a", 0, 0.3193, 0.3225], ["Se", "4a", 0, 0.3543, 0.6759], ["Se", "4a", 0, 0.4915, 0.9184]], "relaxed_in": "r²SCAN+rVV10", "starting_structure": "a calculated one from the Alexandria database"}, "values": {"conductivity_W_per_m_K": 0.97, "conductivity_by_axis_W_per_m_K": {"a": 1.5, "b": 0.62, "c": 0.76}, "isotopically_pure_conductivity_W_per_m_K": 0.98, "conductivity_in_100_nm_grains_W_per_m_K": 0.86, "conductivity_by_axis_within_one_100_nm_grain_W_per_m_K": {"a": 1.4, "b": 0.54, "c": 0.65}, "frequency_below_which_heat_is_carried_in_100_nm_grains_cm-1": {"50%": 46, "90%": 144}, "percent_of_heat_by_the_lowest_three_branches_in_100_nm_grains": 44, "lattice_thermal_diffusivity_mm2_per_s": 0.61, "isochoric_heat_capacity_MJ_per_m3_K": 1.6, "heat_carriers": {"median_free_path_nm": 7.9, "median_speed_km_per_s": 1.7, "median_lifetime_ps": 4.1, "percent_of_heat_capacity_that_carries_half_the_heat": 1.2}, "heat_carriers_along_the_best_direction": {"median_speed_km_per_s": 1.3, "median_lifetime_ps": 3.0, "percent_of_heat_capacity_that_carries_half_the_heat": 1.6}, "heat_carriers_along_the_worst_direction": {"median_speed_km_per_s": 1.4, "median_lifetime_ps": 6.8, "percent_of_heat_capacity_that_carries_half_the_heat": 0.19}, "frequency_below_which_heat_is_carried_cm-1": {"50%": 40, "90%": 127}, "percent_of_heat_by_frequency_cm-1": {"0 to 20": 21, "20 to 40": 30, "40 to 60": 18, "60 to 80": 8, "80 to 100": 7, "100 to 120": 5, "120 to 140": 2, "140 to 160": 1, "160 to 180": 2, "180 to 200": 1, "over 200": 5}, "percent_of_heat_by_branch": {"1": 18, "2": 21, "3": 12, "4": 10, "5": 4, "6": 3, "7 to 54": 33}, "modes_that_carry_the_most_heat": [{"branch": 2, "at": "q = (1/13, 0, 1/5)", "equivalent_wavevectors": 4, "frequency_cm-1": 19, "speed_km_per_s": 2.3, "lifetime_ps": 38, "percent_of_heat": 4.2}, {"branch": 2, "at": "q = (1/13, 1/3, 1/5)", "equivalent_wavevectors": 8, "frequency_cm-1": 24, "speed_km_per_s": 2.1, "lifetime_ps": 15, "percent_of_heat": 2.6}, {"branch": 3, "at": "q = (0, 0, 1/5)", "equivalent_wavevectors": 2, "frequency_cm-1": 20, "speed_km_per_s": 3.6, "lifetime_ps": 16, "percent_of_heat": 2.2}, {"branch": 3, "at": "q = (0, 1/3, 0)", "equivalent_wavevectors": 2, "frequency_cm-1": 22, "speed_km_per_s": 3.3, "lifetime_ps": 15, "percent_of_heat": 2.1}, {"branch": 1, "at": "q = (1/13, 0, 0)", "equivalent_wavevectors": 2, "frequency_cm-1": 14, "speed_km_per_s": 2.2, "lifetime_ps": 32, "percent_of_heat": 2.1}, {"branch": 4, "at": "q = (1/13, 1/3, 0)", "equivalent_wavevectors": 4, "frequency_cm-1": 36, "speed_km_per_s": 3.7, "lifetime_ps": 6.8, "percent_of_heat": 2.1}, {"branch": 3, "at": "q = (0, 1/3, 1/5)", "equivalent_wavevectors": 4, "frequency_cm-1": 30, "speed_km_per_s": 3.2, "lifetime_ps": 9.1, "percent_of_heat": 2.0}, {"branch": 4, "at": "q = (1/13, 0, 1/5)", "equivalent_wavevectors": 4, "frequency_cm-1": 37, "speed_km_per_s": 4.1, "lifetime_ps": 5.0, "percent_of_heat": 1.9}], "heat_capacity_weighted_anharmonic_linewidth_percent_of_frequency": 4.1, "cubic_forces_at_classical_thermal_displacements_percent_of_harmonic": 19, "four_phonon_percent_of_heat_carrying_phonons_scattering": 9, "tunnelling_percent_of_conductivity": 27}, "ground_state": {"method": "r²SCAN+rVV10", "program": "dft", "energy_above_hull_meV_per_atom": 43, "magnetic_order": "none"}, "notes_on_the_results": {"notes": ["The conductivity would be 8% higher without four-phonon scattering, and 1% lower in the relaxation-time approximation.", "Our own correction for the longest sound waves, which phono3py's mesh samples poorly, gives 10% of the conductivity.", "The grains' walls are taken to scatter every phonon. The conductivity in grains includes 0.26 W/(m K) of tunnelling, which was calculated again with the walls' scattering added to the modes' widths. The values by axis within one grain include tunnelling.", "Tunnelling isn't calculated again for the mean values without four-phonon scattering and with one isotope of each element, but is held at 0.26 W/(m K).", "By the fitted force constants, the lowest optical mode at Γ is 26 cm⁻¹, with 66% of its kinetic energy on Se (38% on Se1 and 12% on Se4) and 18% on Sb; and the lowest mode of the waves that double the cell, at q = (0, 0, 1/2), is 26 cm⁻¹, moving the atoms mostly along b, with 61% of its kinetic energy on Se (19% on Se1 and 14% on Se4), 20% on Sb and 11% on Ga. Under 40 cm⁻¹ the fit can be off by tens of cm⁻¹, and can hide a weak instability. A mode can be low because its atoms are heavy, so these shares needn't show which atom is held most loosely.", "At 300 K its phonons are strongly damped. Heat then also shifts their frequencies, which is left out, and can change the value by a third or more.", "A separate calculation of its harmonic spectrum, by frozen waves, found no imaginary mode at its own wavevectors."]}, "run_times": {"this_property": ["Drawing of randomly displaced supercells: 2 s on 4 vCPUs (AMD EPYC).", "r²SCAN+rVV10 single point, 82 runs: from 11 s (54 atoms, 2×2×2 k-mesh) to 2.1 min (90 atoms, 2×2×2 k-mesh) on 16 vCPUs, summing to 37 min.", "r²SCAN DFPT permittivity and Born charges with their ground state (18 atoms, 81 k-points, further k-points of its own for the field's response): 1.7 min on 16 vCPUs (AMD EPYC).", "phono3py and FourPhonon, phonon Boltzmann transport with three-phonon scattering and randomly sampled four-phonon processes, after a fit of force constants to given forces (18 atoms, 390 three-phonon q-points): 5.2 min on 16 vCPUs (AMD EPYC).", "Together these used 12 vCPU-hours."]}}